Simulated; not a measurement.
{"formula": "C5H9DyN2O8", "space_group": "C222_1", "property": "electric field gradients and quadrupole couplings", "method": {"name": "r²SCAN+rVV10", "program": "our DFT code", "known_error": "In our tests on 74 crystals, 83 quadrupole couplings of various elements lay typically 10% from the measured ones, and within 25% four times in five, though small ones can be far off."}, "notes": ["The gradients are for atoms at rest. Vzz is the tensor's principal value of largest size. A coupling is the size of eQVzz/h, for the isotope's tabulated quadrupole moment Q (Stone, IAEA, INDC(NDS)-0833, 2021). A site's number counts its element's sites in the structure's order.", "Our tests had no ²H, and no ¹⁴N in a molecule. Where water or a CH₃, NH₃ or NH₄ group turns, a measured coupling is an average, and can be far smaller.", "Any hyperfine field from the 4f moments of Dy is left out.", "The remaining notes are on the crystal's structure and ground state.", "Dy is calculated as trivalent, with its 4f electrons held in the core, so their moment and levels are left out. Its PAW file is pslibrary's, regenerated with an added f projector that was set by agreement with VASP.", "The gap in r²SCAN+rVV10 is usually too narrow, but the 4f levels that are left out, above all Pr's and Tb's, can really lie inside a wide gap, and make the real one narrower still."], "structure": {"cell": {"a": 6.61, "b": 18.393, "c": 8.362}, "sites": [["N", "8c", 0.1403, 0.0603, 0.3335], ["H", "4a", 0.2559, 0, 0], ["H", "4b", 0, 0.1525, 0.25], ["H", "4b", 0, 0.813, 0.25], ["H", "8c", 0.1588, 0.0052, 0.3276], ["H", "8c", 0.1953, 0.2099, 0.0505], ["H", "8c", 0.2373, 0.0911, 0.3999], ["Dy", "4b", 0, 0.3568, 0.25], ["C", "4a", 0.4229, 0, 0], ["C", "4b", 0, 0.0933, 0.25], ["C", "4b", 0, 0.8728, 0.25], ["C", "8c", 0.2295, 0.2564, 0.9712], ["O", "8c", 0.0137, 0.4494, 0.0699], ["O", "8c", 0.1654, 0.0953, 0.7738], ["O", "8c", 0.1745, 0.3183, 0.0166], ["O", "8c", 0.1789, 0.256, 0.3426]], "relaxed_in": "r²SCAN+rVV10", "starting_structure": "a measured one from the Crystallography Open Database"}, "values": {"sites": {"N": {"Vzz_1e21_V_per_m2": -5.05, "asymmetry": 0.48, "Vzz_axis": "at 89° to the line to its nearest atom, an H", "isotope": "14N", "quadrupole_coupling_size_MHz": 2.49, "highest_NQR_line_MHz": 2.17}, "H1": {"Vzz_1e21_V_per_m2": 2.52, "asymmetry": 0.01, "isotope": "2H", "quadrupole_coupling_size_MHz": 0.174, "highest_NQR_line_MHz": 0.131}, "H2": {"Vzz_1e21_V_per_m2": 2.5, "asymmetry": 0.03, "isotope": "2H", "quadrupole_coupling_size_MHz": 0.173, "highest_NQR_line_MHz": 0.131}, "H3": {"Vzz_1e21_V_per_m2": 2.53, "asymmetry": 0.02, "isotope": "2H", "quadrupole_coupling_size_MHz": 0.175, "highest_NQR_line_MHz": 0.132}, "H4": {"Vzz_1e21_V_per_m2": 3.14, "asymmetry": 0.14, "isotope": "2H", "quadrupole_coupling_size_MHz": 0.217, "highest_NQR_line_MHz": 0.17}, "H5": {"Vzz_1e21_V_per_m2": 2.52, "asymmetry": 0.04, "isotope": "2H", "quadrupole_coupling_size_MHz": 0.174, "highest_NQR_line_MHz": 0.132}, "H6": {"Vzz_1e21_V_per_m2": 3.13, "asymmetry": 0.14, "isotope": "2H", "quadrupole_coupling_size_MHz": 0.216, "highest_NQR_line_MHz": 0.17}, "Dy": {"Vzz_1e21_V_per_m2": null}, "C1": {"Vzz_1e21_V_per_m2": 4.27, "asymmetry": 0.46}, "C2": {"Vzz_1e21_V_per_m2": 4.31, "asymmetry": 0.61}, "C3": {"Vzz_1e21_V_per_m2": 4.31, "asymmetry": 0.44}, "C4": {"Vzz_1e21_V_per_m2": 4.15, "asymmetry": 0.41}, "O1": {"Vzz_1e21_V_per_m2": -13.2, "asymmetry": 0.48, "isotope": "17O", "quadrupole_coupling_size_MHz": 8.16, "highest_NQR_line_MHz": 2.35}, "O2": {"Vzz_1e21_V_per_m2": -11.8, "asymmetry": 0.55, "isotope": "17O", "quadrupole_coupling_size_MHz": 7.33, "highest_NQR_line_MHz": 2.09}, "O3": {"Vzz_1e21_V_per_m2": -12.1, "asymmetry": 0.54, "isotope": "17O", "quadrupole_coupling_size_MHz": 7.46, "highest_NQR_line_MHz": 2.13}, "O4": {"Vzz_1e21_V_per_m2": -12.3, "asymmetry": 0.57, "isotope": "17O", "quadrupole_coupling_size_MHz": 7.61, "highest_NQR_line_MHz": 2.16}}}, "ground_state": {"method": "r²SCAN+rVV10", "program": "our DFT code", "energy_above_hull_meV_per_atom": 125, "magnetic_order_without_4f_moments": "none"}, "notes_on_the_results": {"notes": ["In 10²¹ V/m², Vzz comes out as +9.09 (asymmetry 0.72) at Dy. That isn't given as a value, since the 4f electrons are frozen as a round shell, which leaves out their own gradient.", "By Löwdin's projections, N's p orbital along the axis of Vzz holds 1.57 electrons, and the two across it 1.30 each on average. These counts move charge from anions to cations, so they compare only between sites with like neighbours, and to about 0.03 electron. In our tests such counts followed large changes of a gradient, but not always those of about 10%."]}, "run_times": {"this_property": ["Our DFT code, r²SCAN+rVV10 single point with electric field gradients (50 atoms, 72 k-points): 35 s on 16 vCPUs (AMD EPYC).", "Our DFT code, r²SCAN+rVV10 single point (50 atoms, 72 k-points): 38 s on 16 vCPUs (AMD EPYC).", "Together these used 19 vCPU-minutes."]}}